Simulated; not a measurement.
{"material": "Mo₀.₇₅W₀.₂₅S₂ on WTeS", "family": "stacked monolayers of transition-metal dichalcogenides", "design": {"first": "WTeS", "second": "Mo0.75W0.25S2"}, "what": "The band offsets of one monolayer on another. The barrier for an electron is the second sheet's conduction edge less the first's, and for a hole the first's valence edge less the second's. Where a sheet's two faces are of different elements, the one named last faces the other sheet. A polar sheet's free structure may be given either way up. No sheet's stability was tested. Structures are Cartesian, in Å.", "method": "Each free sheet is relaxed in r²SCAN+rVV10 within its structure type, after a rough relaxation in PBEsol. Its band edges against the vacuum are HSE06's, with r²SCAN's shift by spin–orbit coupling. A slightly strained common cell, relaxed in r²SCAN+rVV10, adds the dipole that joining makes. It stands for a twisted or incommensurate stack, on which the spacing and binding depend. The sheets' mixing of states and screening of each other are left out, as are excitons, and an alloy is one ordered cell. All is in VASP, without spin polarisation.", "check_against_measurements": {"summary": "Five measured barriers for electrons, all between dichalcogenides of Mo, W or Pt, were missed by 0.07 eV on average, and the difference between two that share a sheet by 0.13 eV, against 0.29 for predicting no change. Three are differences of excitons' energies that neglect their binding, so are probably too small (Baranowski 2017, Catanzaro 2023, Zhao 2024), one is converted from a valence offset (Li 2021, with Goryca 2019's gaps), and the only one from tunnelling spectra was missed by 0.26 eV (Zhang 2025). No polar sheet, no sheet of Zr, Hf or Pd, and no gap or binding energy was checked.", "properties": {"barrier for electrons": {"bar": "missed, with only five measured junctions and four independent changes, where it asks for six of each (their error in a change was 0.13 eV, against 0.29 for predicting none)", "least_change_taken_as_resolved": "0.3 eV"}}, "failed": {"barrier for holes": "an error in a change of 1.12 eV, against a bar of 0.35 and 1.07 for predicting no change, mostly through three doubtful measurements among nine"}}, "caution": "Some of these results are doubtful; see the notes after them.", "first": {"name": "WTeS", "formula": "WTeS", "structure_type": "trigonal prisms, like MoS₂", "edges_against_the_facing_vacuum_eV": {"r2SCAN": {"valence": -5.868, "conduction": -4.512}, "HSE06": {"valence": -6.12, "conduction": -4.383}, "HSE06_with_spin_orbit_shift": {"valence": -6.078, "conduction": -4.428}}, "edges_in_this_cell's_zone": ["0.06 Å⁻¹ from Γ", "K"], "gap_eV": 1.649, "least_direct_gap_eV": 1.746, "vacuum_rise_from_far_to_facing_side_eV": 1.481, "before_relaxing": {"symbols": ["S", "W", "Te"], "cell": [[3.1702, 0.0, 0.0], [-1.5851, 2.745474, 0.0], [0.0, 0.0, 17.635568]], "positions": [[0.0, 1.830316, 7.0], [0.0, 0.0, 8.583144], [0.0, 1.830316, 10.635568]]}, "relaxed": {"symbols": ["S", "W", "Te"], "cell": [[3.349885, 0.0, 0.0], [-1.674943, 2.901086, 0.0], [0.0, 0.0, 17.371237]], "positions": [[-0.0, 1.934057, 7.0], [-0.0, 0.0, 8.476005], [-0.0, 1.934057, 10.371237]]}}, "second": {"name": "Mo0.75W0.25S2", "formula": "Mo3WS8", "structure_type": "trigonal prisms, with the metals ordered in a 2×2 cell", "edges_against_the_facing_vacuum_eV": {"r2SCAN": {"valence": -6.063, "conduction": -4.268}, "HSE06": {"valence": -6.303, "conduction": -4.122}, "HSE06_with_spin_orbit_shift": {"valence": -6.196, "conduction": -4.132}}, "edges_in_this_cell's_zone": ["K", "K"], "gap_eV": 2.064, "least_direct_gap_eV": 2.064, "vacuum_rise_from_far_to_facing_side_eV": 0.0, "before_relaxing": {"symbols": ["S", "Mo", "S", "S", "Mo", "S", "S", "Mo", "S", "S", "W", "S"], "cell": [[6.3142, 0.0, 0.0], [-3.1571, 5.468258, 0.0], [0.0, 0.0, 17.153204]], "positions": [[-0.0, 1.822753, 7.0], [0.0, 0.0, 8.576602], [-0.0, 1.822753, 10.153204], [-1.57855, 4.556881, 7.0], [-1.57855, 2.734129, 8.576602], [-1.57855, 4.556881, 10.153204], [3.1571, 1.822753, 7.0], [3.1571, 0.0, 8.576602], [3.1571, 1.822753, 10.153204], [1.57855, 4.556881, 7.0], [1.57855, 2.734129, 8.576602], [1.57855, 4.556881, 10.153204]]}, "relaxed": {"symbols": ["S", "Mo", "S", "S", "Mo", "S", "S", "Mo", "S", "S", "W", "S"], "cell": [[6.349669, 0.0, 0.0], [-3.174834, 5.498974, 0.0], [0.0, 0.0, 17.115936]], "positions": [[0.002438, 1.834399, 7.001207], [-3.170105, 5.496244, 8.557968], [0.002438, 1.834399, 10.114729], [-1.587417, 4.582479, 7.0], [-1.587417, 2.754948, 8.557968], [-1.587417, 4.582479, 10.115936], [3.172396, 1.834399, 7.001207], [-0.00473, 5.496244, 8.557968], [3.172396, 1.834399, 10.114729], [1.587417, 4.579663, 7.001207], [1.587417, 2.749487, 8.557968], [1.587417, 4.579663, 10.114729]]}}, "alignment": "type I, with both carriers lowest in WTeS", "barriers_from_first_into_second_eV": {"electron": 0.275, "hole": 0.14}, "stack": {"principal_strains": [[0.026, 0.026], [-0.0241, -0.0241]], "spacing_A": 3.392, "rigid_binding_meV_per_A2": 17.91, "rise_of_second_sheet_by_the_dipole_eV": -0.021, "before_relaxing": {"symbols": ["S", "W", "Te", "S", "W", "Te", "S", "W", "Te", "S", "W", "Te", "S", "W", "Te", "S", "W", "Te", "S", "W", "Te", "S", "W", "Te", "S", "W", "Te", "S", "W", "Te", "S", "W", "Te", "S", "W", "Te", "S", "W", "Te", "S", "Mo", "S", "S", "Mo", "S", "S", "Mo", "S", "S", "W", "S", "S", "Mo", "S", "S", "Mo", "S", "S", "Mo", "S", "S", "W", "S", "S", "Mo", "S", "S", "Mo", "S", "S", "Mo", "S", "S", "W", "S", "S", "Mo", "S", "S", "Mo", "S", "S", "Mo", "S", "S", "W", "S"], "cell": [[12.392653, 0.0, 0.0], [-6.196327, 10.732352, 0.0], [0.0, 0.0, 23.889173]], "positions": [[-1.429922, 8.530844, 10.371237], [-2.859843, 9.906786, 8.895232], [-1.429922, 8.530844, 7.0], [1.906561, 7.705278, 10.371237], [0.47664, 9.081221, 8.895232], [1.906561, 7.705278, 7.0], [5.243045, 6.879713, 10.371237], [3.813124, 8.255655, 8.895232], [5.243045, 6.879713, 7.0], [8.579528, 6.054147, 10.371237], [7.149607, 7.43009, 8.895232], [8.579528, 6.054147, 7.0], [-0.476641, 5.228582, 10.371237], [-1.906562, 6.604524, 8.895232], [-0.476641, 5.228582, 7.0], [2.859842, 4.403016, 10.371237], [1.429921, 5.778959, 8.895232], [2.859842, 4.403016, 7.0], [6.196326, 3.577451, 10.371237], [4.766405, 4.953393, 8.895232], [6.196326, 3.577451, 7.0], [9.532809, 2.751885, 10.371237], [8.102888, 4.127828, 8.895232], [9.532809, 2.751885, 7.0], [0.47664, 1.92632, 10.371237], [-0.953281, 3.302262, 8.895232], [0.47664, 1.92632, 7.0], [3.813123, 1.100754, 10.371237], [2.383202, 2.476697, 8.895232], [3.813123, 1.100754, 7.0], [7.149607, 0.275189, 10.371237], [5.719686, 1.651131, 8.895232], [7.149607, 0.275189, 7.0], [4.289763, 10.181975, 10.371237], [9.056169, 0.825566, 8.895232], [4.289763, 10.181975, 7.0], [-4.766406, 9.356409, 10.371237], [0.0, 0.0, 8.895232], [-4.766406, 9.356409, 7.0], [-1.239082, 4.639066, 16.887966], [3.403548, 5.533511, 15.331205], [-1.239082, 4.639066, 13.774444], [1.859082, 4.641813, 16.889173], [0.314615, 5.533511, 15.331205], [1.859082, 4.641813, 13.773237], [9.606869, 1.960099, 16.887966], [1.859082, 2.858418, 15.331205], [9.606869, 1.960099, 13.774444], [0.307621, 1.9601, 16.887966], [-1.239081, 2.853088, 15.331205], [0.307621, 1.9601, 13.774444], [4.957245, 4.639066, 16.887966], [9.599875, 5.533511, 15.331205], [4.957245, 4.639066, 13.774444], [8.055408, 4.641813, 16.889173], [6.510941, 5.533511, 15.331205], [8.055408, 4.641813, 13.773237], [3.410543, 1.960099, 16.887966], [8.055409, 2.858418, 15.331205], [3.410543, 1.960099, 13.774444], [6.503947, 1.9601, 16.887966], [4.957245, 2.853088, 15.331205], [6.503947, 1.9601, 13.774444], [-4.337245, 10.005242, 16.887966], [0.305385, 10.899687, 15.331205], [-4.337245, 10.005242, 13.774444], [-1.239081, 10.007989, 16.889173], [-2.783549, 10.899687, 15.331205], [-1.239081, 10.007989, 13.773237], [6.508706, 7.326275, 16.887966], [-1.239081, 8.224594, 15.331205], [6.508706, 7.326275, 13.774444], [-2.790542, 7.326275, 16.887966], [-4.337245, 8.219264, 15.331205], [-2.790542, 7.326275, 13.774444], [1.859081, 10.005242, 16.887966], [6.501711, 10.899687, 15.331205], [1.859081, 10.005242, 13.774444], [4.957245, 10.007989, 16.889173], [3.412778, 10.899687, 15.331205], [4.957245, 10.007989, 13.773237], [0.312379, 7.326275, 16.887966], [4.957245, 8.224594, 15.331205], [0.312379, 7.326275, 13.774444], [3.405784, 7.326275, 16.887966], [1.859081, 8.219264, 15.331205], [3.405784, 7.326275, 13.774444]]}, "relaxed": {"symbols": ["S", "W", "Te", "S", "W", "Te", "S", "W", "Te", "S", "W", "Te", "S", "W", "Te", "S", "W", "Te", "S", "W", "Te", "S", "W", "Te", "S", "W", "Te", "S", "W", "Te", "S", "W", "Te", "S", "W", "Te", "S", "W", "Te", "S", "Mo", "S", "S", "Mo", "S", "S", "Mo", "S", "S", "W", "S", "S", "Mo", "S", "S", "Mo", "S", "S", "Mo", "S", "S", "W", "S", "S", "Mo", "S", "S", "Mo", "S", "S", "Mo", "S", "S", "W", "S", "S", "Mo", "S", "S", "Mo", "S", "S", "Mo", "S", "S", "W", "S"], "cell": [[12.392653, 0.0, 0.0], [-6.196327, 10.732352, 0.0], [0.0, 0.0, 23.870436]], "positions": [[-1.429365, 8.529224, 10.311985], [-2.860229, 9.905922, 8.862365], [-1.43027, 8.530607, 7.002092], [1.906132, 7.705155, 10.311833], [0.476535, 9.081613, 8.863686], [1.906027, 7.704851, 7.001985], [5.241354, 6.878323, 10.309672], [3.812447, 8.254572, 8.862132], [5.242597, 6.879548, 7.000813], [8.577458, 6.053776, 10.311533], [7.148641, 7.42885, 8.861249], [8.57901, 6.053913, 7.001118], [-0.473789, 5.231345, 10.307886], [-1.90796, 6.604792, 8.863052], [-0.477199, 5.228435, 7.001456], [2.864894, 4.401278, 10.308779], [1.431028, 5.778393, 8.862692], [2.859383, 4.402633, 7.00086], [6.196377, 3.577952, 10.311574], [4.766802, 4.95302, 8.861576], [6.195932, 3.577201, 7.001503], [9.531093, 2.756573, 10.305175], [8.101877, 4.128713, 8.861588], [9.532418, 2.75158, 7.000486], [0.478003, 1.925086, 10.300236], [-0.953971, 3.302943, 8.861281], [0.476153, 1.92633, 7.0], [3.814305, 1.096976, 10.30696], [2.384125, 2.476361, 8.86107], [3.812507, 1.100503, 7.000793], [7.14707, 0.27761, 10.311222], [5.719692, 1.651183, 8.862148], [7.149213, 0.275007, 7.001416], [4.285086, 10.183574, 10.305109], [9.054479, 0.826036, 8.86166], [4.289042, 10.181607, 7.000578], [-4.770313, 9.3516, 10.305944], [-0.001246, -0.001255, 8.861105], [-4.766675, 9.356113, 7.000585], [-1.240041, 4.642307, 16.867984], [3.404047, 5.534281, 15.282747], [-1.242233, 4.638828, 13.70223], [1.858788, 4.643096, 16.868735], [0.311858, 5.534523, 15.284377], [1.854476, 4.642955, 13.700399], [9.60412, 1.958904, 16.868639], [1.85868, 2.858946, 15.287284], [9.606633, 1.953257, 13.704296], [0.309611, 1.959419, 16.870436], [-1.2395, 2.852763, 15.286964], [0.309135, 1.95898, 13.71027], [4.95716, 4.641968, 16.866192], [-2.793121, 5.534134, 15.283269], [4.956642, 4.64291, 13.695874], [8.054734, 4.642146, 16.86738], [6.510245, 5.534047, 15.281924], [8.055801, 4.63937, 13.695903], [3.409388, 1.960004, 16.867944], [8.055159, 2.856523, 15.28342], [3.406571, 1.963286, 13.701961], [6.505735, 1.959256, 16.86644], [4.958453, 2.854345, 15.282079], [6.507019, 1.957864, 13.696397], [-4.336323, 10.007629, 16.868737], [6.503535, 0.167695, 15.282595], [-4.33366, 10.012582, 13.704293], [-1.238723, 10.008384, 16.867525], [3.41326, 0.169786, 15.285208], [-1.237769, 10.010437, 13.695889], [6.507322, 7.325113, 16.866632], [-1.238959, 8.22431, 15.282489], [6.510812, 7.326625, 13.697908], [-2.788473, 7.325666, 16.866485], [-4.335202, 8.22008, 15.283067], [-2.786892, 7.326246, 13.696285], [1.858551, 10.007172, 16.866819], [0.30761, 0.167903, 15.288708], [1.862542, 10.005038, 13.697539], [4.957108, 10.007363, 16.869975], [9.608972, 0.16599, 15.286075], [4.963022, 10.006703, 13.705024], [0.310127, 7.326017, 16.866124], [4.958547, 8.222471, 15.284359], [0.309474, 7.325069, 13.696043], [3.407545, 7.325133, 16.866583], [1.860149, 8.218445, 15.281709], [3.409792, 7.324878, 13.696692]]}}, "notes_on_the_results": {"warnings": ["One barrier is too near zero for this method to settle the type of alignment."]}, "run_times": ["r²SCAN+rVV10 relaxation of a free sheet in VASP, on 10×10 k-points (3 atoms): 247 s on 16 vCPUs (Intel Xeon).", "r²SCAN and HSE06 bands of a free sheet in VASP, on 18×18 k-points (3 atoms): 421 s on 16 vCPUs (AMD EPYC).", "r²SCAN bands of a free sheet with spin–orbit coupling in VASP, on 36×36 k-points (3 atoms): 406 s on 16 vCPUs (Intel Xeon).", "r²SCAN+rVV10 relaxation of a free sheet in VASP, on 5×5 k-points (12 atoms): 1,232 s on 16 vCPUs (AMD EPYC).", "r²SCAN and HSE06 bands of a free sheet in VASP, on 6×6 k-points (12 atoms): 206 s on 60 vCPUs (Intel Xeon).", "r²SCAN bands of a free sheet with spin–orbit coupling in VASP, on 6×6 k-points (12 atoms): 203 s on 60 vCPUs (Intel Xeon).", "r²SCAN+rVV10 search for the stack's spacing in VASP, on 2×2 k-points (87 atoms): 1,511 s on 60 vCPUs (AMD EPYC).", "r²SCAN+rVV10 relaxation of the stack in VASP, on 2×2 k-points (87 atoms): 2,086 s on 60 vCPUs (AMD EPYC).", "r²SCAN+rVV10 energy and dipole of the stack in VASP, on 2×2 k-points (87 atoms): 838 s on 60 vCPUs (Intel Xeon).", "r²SCAN+rVV10 energy and dipole of the stack's lower sheet in VASP, on 2×2 k-points (39 atoms): 418 s on 60 vCPUs (AMD EPYC).", "r²SCAN+rVV10 energy and dipole of the stack's upper sheet in VASP, on 2×2 k-points (48 atoms): 468 s on 60 vCPUs (AMD EPYC)."]}